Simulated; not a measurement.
{"title": "Selective deposition: Ru(dmbd)(CO)₃ [tricarbonyl(2,3-dimethylbutadiene)ruthenium] on a layer of the inhibitor SiMe₂(NMe₂)₂ [bis(dimethylamino)dimethylsilane] on bare Ru(0001)", "layer": {"each_molecule_binds_by": "SiMe₂(NMe₂)₂ → SiC₆H₁₇N₂* + ½ H₂", "molecules_in_the_full_cell": 3, "molecules_per_nm2": 1.9, "note": "The layer is taken as given here, whether or not it would form and last at a process's temperature."}, "notation": "A star marks what is bound to the surface, and an inhibitor's group is written as its formula in square brackets.", "series": [{"series": "Selective deposition: Ru(dmbd)(CO)₃ [tricarbonyl(2,3-dimethylbutadiene)ruthenium] on a layer of SiMe₂(NMe₂)₂ [bis(dimethylamino)dimethylsilane] on each surface", "what_changes": "the surface"}, {"series": "Selective deposition: each precursor on a layer of SiMe₂(NMe₂)₂ [bis(dimethylamino)dimethylsilane] on bare Ru(0001)", "what_changes": "the precursor"}, {"series": "Selective deposition: Ru(dmbd)(CO)₃ [tricarbonyl(2,3-dimethylbutadiene)ruthenium] on a layer of each inhibitor on bare Ru(0001)", "what_changes": "the inhibitor"}], "method": {"slab": "The slab was cut from the bulk crystal, with 4 atomic layers. The lowest 2 are held at the bulk's places. Its pattern was then repeated in a wider cell. Learned potentials proposed the layer's packing. For this record DFT relaxed all but the 50 held atoms of the slab's 178 (Ru₁₀₀Si₃C₁₈H₅₁N₆), in a periodic cell of 13.49 by 13.49 Å at 120° (1.57 nm²) that is 30 Å high. Those atoms and that height are the full layer's.", "dft": "Plane-wave PAW DFT, with a cutoff of 540 eV (around which the plane waves fade out), a 2×2 mesh of k-points shifted from Γ by 0.5 and 0.5 of a step, Gaussian smearing of 0.2 eV and a dipole correction. Each gas is one molecule in a box, at the same cutoff. Structures were converged on r²SCAN+rVV10's own forces, to 0.05 eV/Å, or at worst 0.1, unless a doubt says otherwise, by our optimiser, in which a learned potential only chooses the next point. Each energy is then a single point with a search for lower electronic states, magnetic ones included. The values in optB88-vdW and rev-vdW-DF2 are such single points on r²SCAN+rVV10's structures, and not those methods' own minima or saddles.", "search": "The structures were proposed by the potential PET-MAD (PET-MAD-S 1.6, learned from r²SCAN without spin), with D3(BJ) added. For binding, the whole precursor was dropped on the layer from up to 30 starts, and the lowest were briefly annealed with the layer. A reaction's own start counts as bound too, unless the potential's way in to it has a hump that would hinder it. A lower start behind such a hump is noted, or listed as a reaction if it binds by over 1.8 eV. Each search's energies count from the lowest, in DFT, of a few forms of the layer alone, among them any lower one that it had itself made. These reactions were searched, unless a note says otherwise: the sort that is fastest on the clean face and up to two others, at the roomiest places that the layer leaves, and the likeliest of a few sorts of attack on the inhibitor. For each, the precursor was lowered into the layer from up to 30 starts, held with its bonds half made, and annealed. The lowest structures were climbed to saddles, or scanned along those bonds. Where the top was low, the precursor was also drawn back out by stages, to look for a higher point on its way in. DFT then converged the best path's top and its products, but didn't follow the path between them. A saddle has a negative curvature in DFT along the reacting bonds, and may have soft unstable motions besides. Where none was reached, the top is a structure that springs held, without the springs' energy, which can lie above or below the true saddle. Where the way in has a top too, the values are for the one whose free energy at 500 K is estimated to be higher, and each rate takes whichever is higher by its own method and temperature. A second learned potential also annealed some of the best structures, and its structure is used where DFT found that clearly lower. A lower pose or path, or another reaction altogether, may exist.", "states": "All of these are r²SCAN+rVV10's, unless a key names another method. An atom's number is its place in the cell, and a bonded neighbour is any atom within about 1.3 times the sum of the covalent radii, which at a saddle can be a mere contact. Energies count from the surface before the step, with any arriving gas far away. The dipole is the whole cell's, and is positive where its positive end is on top. The room above a site is the mean distance to the inhibitors' nearest heavy atom from points 1.5, 3 and 4.5 Å above it, each counted up to 6 Å. Positions are those of the precursor and the atoms that hold it, with the vacuum along +z.", "rates": "Rates are by transition-state theory, from each named method's energies on r²SCAN+rVV10's structures, with a value for each temperature. The spread is the range of the methods' logarithms. rev-vdW-DF2 and optB88-vdW are close kin, so their agreement shows little. Gases are ideal, with their translation, rigid rotation, symmetry number and spin. Estimated vibrations come from a rule of ours, which turns a gas's rigid motions into soft vibrations and is fitted to calculated ones, so their prefactors are only typical ones. On 919 calculated states, most of them outside that fit, it misses the free energy's thermal part by 12% on average (about 13-fold in a rate at 280 °C), and by far more with bulky ligands, so it's shifted to match a like calculated state where there is one. For a bulky precursor that is bonded or reacting on an insulator's layer, that shift instead comes from fits of ours to how tightly its structure is held, made on about 4,000 calculated states. With each face left out in turn, they miss those states' thermal part by 5% on average (about threefold in a rate at 250 °C). They're less sure in the most crowded states, and at a top that is no saddle. On a conductor's layer the same fits are used, and are less sure, since they were made on insulators. They're corrected there by half of their mean miss on the clean face, for that precursor or else for others. Every site is taken to cover 0.2 nm², to match the calculated one, to ignore its neighbours and to trap each molecule that strikes it while it's empty. Desorption follows from that by detailed balance. “At once” marks a constant over kT/h, about 10¹³ s⁻¹, where this theory fails and no spread is given. A reaction's rate is how fast an unreacted site is converted for good, if that were its only reaction. A product can fall back until its by-product leaves, or until a further step uses it up, which is assumed to take a second. Only the time that a site spends unreacted is counted, so a rate can exceed that step's. An H atom that splits off an arriving molecule on a metal is assumed not to return. The rate includes the wait for a molecule, so it can't exceed the collisions, and methods that all reach that limit may still differ on the barrier. Tunnelling, other conformers and a weakly bound molecule's free gliding are left out, so the spread isn't the whole error. These are single steps on an ideal face, and not rates of growth. An unbonded top on the way in has a loose molecule's estimate, plus 0.14 eV at 500 K, which is the mean excess of six such tops' own vibrations on oxides."}, "known_errors": ["This method's transition states missed our check against measurements: r²SCAN+rVV10 put 18 of 19, mostly of small molecules on silicon and metals, lower against the gas than experiments do, and was off by 0.38 eV on average (76% of their mean size, or 3.7 decades in a rate at 250 °C), and rev-vdW-DF2 by 0.30 eV (59%). A second check judged r²SCAN+rVV10's mean errors by pass marks that we fixed beforehand. Its measurements are mostly of small molecules, and its desorptions mostly of weakly bound ones, near 200 K. The 55 free-energy barriers to desorption from metals were 22% off, mostly too high, which passes, but is no better than guessing one value for all (rev-vdW-DF2 was 30% off, mostly too low, and misses). Without Au and Ag r²SCAN+rVV10's error is 32%, which would miss. The 31 on bare oxides and graphite were 18% off, which passes (rev-vdW-DF2 was 29% off, and misses). The 20 prefactors of desorption were 1.5 decades off, mostly too high, which only just passes, but is no better than guessing one value for all. The 16 free-energy barriers to a first reaction on metals were 26% off, mostly too low, which misses (rev-vdW-DF2 was 26% off, mostly too low, and misses). The 14 free-energy barriers to a layer's decomposition on metals were 51% off, mostly too high, which misses, and is no better than guessing one value for all (rev-vdW-DF2 was 50% off, and misses). The worst was four times too high, in a perfect layer that left its fragments no free site, and 3 more layers gave no value. The 10 chances that a precursor reacts at a collision were 4.2 decades off, too high in 8, which misses, and is no better than guessing one value for all (rev-vdW-DF2 was 4.0 decades off, too high in 8, and misses). About half of those references are our estimates from the dose that saturates a face, whereas the calculation is for its best site. The 12 chances that H₂ or CH₄ reacts at a collision with a metal were 1.6 decades off, too high in 12, which passes (rev-vdW-DF2 was 1.0 decades off, too high in 10, and passes). The 43 full layers' densities were 27% off, which misses. On metals the outcome was right for 42 of 43 molecules that react on heating, and 18 of 27 that leave whole, which misses. Another 5 of its slowest cases hadn't ended. No rate was checked for a precursor of Mo, Ru or Hf, on a native oxide, or for any precursor on a layer.", "The layer is one packing in a small periodic cell, on an ideal slab, and a missing molecule repeats in every cell. A real layer has a range of gaps, and boundaries and dirt, and can spread aside to make room. A co-reactant can also change it, as by hydrolysing a silane's remaining ligands. So these numbers don't say whether a real film grows. No barrier in a layer has been checked against a measurement.", "Forty cases on layers were searched again, from another seed and with twice the effort. In r²SCAN+rVV10, 76 bound states moved by 0.06 eV on average (5% of the binding), and three were lower by 0.2 to 0.9 eV. 126 reactions' tops moved by 0.15 eV (13% of their mean distance from the gas's level): 12 were lower by 0.2 to 1.3 eV, and 14 higher by 0.2 to 1.0. So the fastest rate at 250 °C moved over a hundredfold on 17 of 75 faces. Both searches share their potentials and their rules for sites, and can miss the same path.", "Outside the rates, energies are electronic ones, extrapolated to no smearing, with no zero-point, thermal or entropy terms and no spin–orbit coupling. They hold for this slab and coverage, and the slab's size wasn't varied for this case.", "These are calculated steps on ideal slabs, and no forecast of whether or where a film grows, even where the methods agree. A rule that we built on such steps called 22 of 50 published cases of selective deposition rightly (44%), where always saying “no selectivity” gets 25."], "on_the_full_layer": {"the_layer_alone": {"room_above_the_roomiest_site_Å": 2.3, "work_function_eV": 2.97, "dipole_e_Å": 1.9}, "binding": {"value": {"quantity": "adsorption energy of the whole precursor, which is negative where it binds", "eV": {"r²SCAN+rVV10": -0.55, "optB88-vdW": -0.69, "rev-vdW-DF2": -0.44}, "agreement": "The slab's 3 methods with dispersion agree on the sign, and span 0.25 eV, or 45% of r²SCAN+rVV10's value."}, "held_by": "no bond or hydrogen bond, going by distances", "shortest_distances_Å": {"its O to an inhibitor's H": 2.51}, "height_of_its_Ru_above_the_undisturbed_layer's_highest_heavy_atom_Å": 1.5, "bader_charge_of_the_bound_molecule_e": -0.03}, "reactions": [{"sort": "scission of its Ru–CO bond", "equation": "Ru(dmbd)(CO)₃ → Ru(dmbd)(CO)₂* + CO*"}, {"sort": "scission of one of its C–H bonds", "equation": "Ru(dmbd)(CO)₃ → C₉H₉O₃Ru* + H*, by C–H scission", "outcome": "DFT converged a saddle.", "doubts": ["Some of these results are doubtful; see the notes after them."], "values": [{"quantity": "energy of the saddle, from the layer and the gas apart", "eV": {"r²SCAN+rVV10": 0.73, "optB88-vdW": 0.74, "rev-vdW-DF2": 0.97}, "agreement": "The slab's 3 methods with dispersion agree on the sign, and span 0.24 eV, or 33% of r²SCAN+rVV10's value."}, {"quantity": "barrier, from the bound precursor to the saddle", "eV": {"r²SCAN+rVV10": 1.28, "optB88-vdW": 1.43, "rev-vdW-DF2": 1.41}, "agreement": "The slab's 3 methods with dispersion span 0.15 eV, or 12% of r²SCAN+rVV10's value."}, {"quantity": "that top less the same reaction's on the clean face, each from its own reactants apart, in its own cell and at its own best site, which needn't be the same one", "eV": {"r²SCAN+rVV10": 4.59, "optB88-vdW": 3.61, "rev-vdW-DF2": 4.15}, "agreement": "The slab's 3 methods with dispersion agree on the sign, and span 0.98 eV, or 21% of r²SCAN+rVV10's value."}, {"quantity": "reaction energy with all the products on the surface, from the layer and the gas apart", "eV": {"r²SCAN+rVV10": -0.25, "optB88-vdW": 0.05, "rev-vdW-DF2": 0.2}, "agreement": "The slab's 3 methods with dispersion disagree on the sign, and span 0.45 eV, or 180% of r²SCAN+rVV10's value."}], "states": [{"state": "the reaction's top", "energy_eV": 0.73, "lengths_Å": {"C182–H188": 1.62, "H188–Ru91": 2.17, "C182–Ru95": 2.52}, "height_of_its_Ru_above_the_undisturbed_layer's_highest_heavy_atom_Å": 0.3, "bonded_neighbours_Å": {"Ru91": "9 Ru at 2.55 to 2.72", "Ru95": "H188 1.73, C182 2.52, 9 Ru at 2.68 to 2.74", "C182": "H190 1.08, H189 1.09, C181 1.47, Ru95 2.52", "H188": "Ru95 1.73"}, "bader_charges_e": {"Ru91": -0.03, "Ru95": 0.03, "C182": -0.14, "H188": -0.08}, "work_function_eV": 3.43, "dipole_e_Å": 1.48}, {"state": "the products on the surface", "energy_eV": -0.25, "lengths_Å": {"C182–H188": 3.0, "H188–Ru91": 1.9, "C182–Ru95": 2.3}, "height_of_its_Ru_above_the_undisturbed_layer's_highest_heavy_atom_Å": -0.3, "bonded_neighbours_Å": {"Ru91": "H188 1.90, 9 Ru at 2.55 to 2.75", "Ru95": "H188 1.84, C182 2.30, 9 Ru at 2.61 to 2.78", "C182": "H190 1.09, H189 1.15, C181 1.47, Ru95 2.30, Ru99 2.38", "H188": "Ru95 1.84, Ru91 1.90, Ru86 1.90"}, "bader_charges_e": {"Ru91": 0.02, "Ru95": 0.14, "C182": -0.24, "H188": -0.3}, "work_function_eV": 3.45, "dipole_e_Å": 1.46}], "positions_Å": {"the reaction's top": "Ru91 8.10 7.83 12.29; Ru95 10.79 7.80 12.44; Ru179 9.52 9.62 17.96; C180 8.76 9.67 15.90; C181 9.70 8.57 15.87; C182 10.76 8.49 14.87; C183 9.54 7.62 16.93; C184 10.52 6.51 17.18; C185 8.39 7.77 17.78; H186 9.00 10.50 15.23; H187 7.70 9.46 15.93; H188 9.70 8.35 13.66; H189 11.20 9.47 14.66; H190 11.53 7.75 15.08; H191 10.24 5.63 16.59; H192 10.50 6.21 18.23; H193 11.54 6.78 16.91; H194 8.32 7.11 18.64; H195 7.43 8.01 17.33; C196 10.63 11.19 17.93; O197 11.19 12.18 18.08; C198 10.41 9.01 19.54; O199 10.92 8.60 20.49; C200 8.02 10.53 18.67; O201 7.06 11.03 19.06"}, "notes_on_the_results": {"doubts": ["Its saddle wasn't followed down to the reactants and the products.", "The search moved inhibitors by up to 4.0 Å across the face, and the energies include that. No barrier to those moves was calculated, so the layer may block more than this shows."]}}, {"sort": "an attack at a lone pair of the inhibitor's N", "equation": "[C₆H₁₇N₂Si]* + Ru(dmbd)(CO)₃ → [C₆H₁₇N₂Si]Ru(dmbd)(CO)₂* + CO", "outcome": "DFT converged a saddle. On the way in between the inhibitors, the potential found no hump that lay above both its own top of the reaction and a level 1.1 eV under the gas.", "doubts": ["Some of these results are doubtful; see the notes after them."], "values": [{"quantity": "energy of the saddle, from the layer and the gas apart", "eV": {"r²SCAN+rVV10": 1.05, "optB88-vdW": 0.86, "rev-vdW-DF2": 1.15}, "agreement": "The slab's 3 methods with dispersion agree on the sign, and span 0.29 eV, or 28% of r²SCAN+rVV10's value."}, {"quantity": "barrier, from the bound precursor to the saddle", "eV": {"r²SCAN+rVV10": 1.6, "optB88-vdW": 1.55, "rev-vdW-DF2": 1.6}, "agreement": "The slab's 3 methods with dispersion span 0.05 eV, or 3% of r²SCAN+rVV10's value."}, {"quantity": "reaction energy with all the products on the surface, from the layer and the gas apart", "eV": {"r²SCAN+rVV10": 0.72, "optB88-vdW": 0.57, "rev-vdW-DF2": 0.87}, "agreement": "The slab's 3 methods with dispersion agree on the sign, and span 0.30 eV, or 42% of r²SCAN+rVV10's value."}, {"quantity": "reaction energy with its last product in the gas, from the layer and the gas apart", "eV": {"r²SCAN+rVV10": 0.93, "optB88-vdW": 0.81, "rev-vdW-DF2": 1.04}, "agreement": "The slab's 3 methods with dispersion agree on the sign, and span 0.23 eV, or 25% of r²SCAN+rVV10's value."}], "states": [{"state": "the reaction's top", "energy_eV": 1.05, "lengths_Å": {"Ru179–N162": 2.85, "Ru179–C196": 2.53}, "height_of_its_Ru_above_the_undisturbed_layer's_highest_heavy_atom_Å": 1.5, "bonded_neighbours_Å": {"N162": "C161 1.45, C163 1.47, Si153 1.77", "Ru179": "C198 1.86, C200 1.87, C185 2.11, C180 2.24, C183 2.25, C181 2.31, C196 2.53", "C196": "O197 1.14, Ru179 2.53"}, "bader_charges_e": {"N162": -1.46, "Ru179": 0.86, "C196": 1.06}, "work_function_eV": 3.31, "dipole_e_Å": 1.61}, {"state": "the products on the surface", "energy_eV": 0.72, "lengths_Å": {"Ru179–N162": 2.34, "Ru179–C196": 3.91}, "height_of_its_Ru_above_the_undisturbed_layer's_highest_heavy_atom_Å": 1.1, "bonded_neighbours_Å": {"N162": "C161 1.47, C163 1.48, Si153 1.81, Ru179 2.34", "Ru179": "C198 1.87, C200 1.87, C185 2.13, C180 2.21, C183 2.23, C181 2.27, N162 2.34", "C196": "O197 1.13"}, "bader_charges_e": {"N162": -1.41, "Ru179": 0.86, "C196": 1.19}, "work_function_eV": 3.56, "dipole_e_Å": 1.39}, {"state": "the surface without what leaves", "energy_eV": 0.93, "lengths_Å": {"Ru179–N162": 2.34}, "height_of_its_Ru_above_the_undisturbed_layer's_highest_heavy_atom_Å": 1.1, "bonded_neighbours_Å": {"N162": "C161 1.47, C163 1.48, Si153 1.81, Ru179 2.34", "Ru179": "C198 1.87, C200 1.87, C185 2.14, C180 2.21, C183 2.22, C181 2.27, N162 2.34"}, "bader_charges_e": {"N162": -1.41, "Ru179": 0.86}, "work_function_eV": 3.58, "dipole_e_Å": 1.37}], "notes_on_the_results": {"doubts": ["Its saddle wasn't followed down to the reactants and the products."]}}], "rates": {"celsius": [150, 250, 350], "gas_pressure_Pa": 10, "log10_collisions_with_a_site_per_second": [4.2, 4.1, 4.1], "the_whole_molecule": {"vibrations": "estimated", "entropy_of_adsorption_J_per_mol_K_at_250_C_and_1_bar": -201, "desorption": {"log10_rate_constant_per_second": {"r²SCAN+rVV10": ["at once", "at once", "at once"], "rev-vdW-DF2": ["at once", "at once", "at once"], "optB88-vdW": [11.5, 12.9, "at once"]}}, "log10_share_of_sites_taken_if_it_did_not_react": {"r²SCAN+rVV10": [-9.0, -10.1, -10.8], "rev-vdW-DF2": [-10.3, -11.1, -11.6], "optB88-vdW": [-7.4, -8.7, -9.7], "spread": [2.9, 2.4, 1.9]}}, "reactions": [{"equation": "Ru(dmbd)(CO)₃ → Ru(dmbd)(CO)₂* + CO*"}, {"equation": "Ru(dmbd)(CO)₃ → C₉H₉O₃Ru* + H*, by C–H scission", "note": "By r²SCAN+rVV10 at 150 °C its H could return within a second, so its rate holds only if that H is carried off.", "vibrations": "estimated", "over_its_transition_state_from_the_bound_molecule": {"log10_prefactor_per_second_at_250_C": 11.9, "arrhenius_activation_energy_eV_at_250_C": {"r²SCAN+rVV10": 1.12, "rev-vdW-DF2": 1.25, "optB88-vdW": 1.27}, "log10_rate_constant_per_second": {"r²SCAN+rVV10": [-1.4, 1.1, 2.9], "rev-vdW-DF2": [-3.0, -0.2, 1.8], "optB88-vdW": [-3.2, -0.3, 1.7], "spread": [1.8, 1.4, 1.2]}}, "log10_reverse_rate_constant_per_second": {"r²SCAN+rVV10": [1.8, 4.0, 5.5], "rev-vdW-DF2": [4.4, 6.1, 7.2], "optB88-vdW": [5.4, 6.9, 7.9], "spread": [3.6, 2.9, 2.4]}, "log10_chance_that_a_colliding_molecule_reacts_before_it_leaves": {"r²SCAN+rVV10": [-14.6, -13.1, -12.0], "rev-vdW-DF2": [-17.5, -15.4, -14.0], "optB88-vdW": [-14.7, -13.2, -12.1], "spread": [2.9, 2.3, 2.0]}, "log10_rate_per_site_per_second_if_it_were_the_only_reaction": {"r²SCAN+rVV10": [-10.4, -9.0, -7.9], "rev-vdW-DF2": [-13.3, -11.3, -9.9], "optB88-vdW": [-10.5, -9.0, -8.0], "spread": [2.9, 2.3, 2.0]}}, {"equation": "[C₆H₁₇N₂Si]* + Ru(dmbd)(CO)₃ → [C₆H₁₇N₂Si]Ru(dmbd)(CO)₂* + CO, where the inhibitor's group is in square brackets", "vibrations": "estimated", "over_its_transition_state_from_the_bound_molecule": {"log10_prefactor_per_second_at_250_C": 12.3, "log10_rate_constant_per_second": {"r²SCAN+rVV10": [-5.9, -2.4, -0.1], "rev-vdW-DF2": [-5.9, -2.4, -0.1], "optB88-vdW": [-5.4, -2.0, 0.3], "spread": [0.5, 0.4, 0.4]}}, "log10_rate_per_site_per_second_if_it_were_the_only_reaction": {"r²SCAN+rVV10": [-14.9, -12.5, -10.8], "rev-vdW-DF2": [-16.2, -13.5, -11.7], "optB88-vdW": [-12.7, -10.7, -9.4], "spread": [3.5, 2.8, 2.3]}}]}}, "on_the_layer_with_one_molecule_missing": {"the_layer_alone": {"room_above_the_roomiest_site_Å": 4.1, "work_function_eV": 3.05, "dipole_e_Å": 1.83}, "binding": {"value": {"quantity": "adsorption energy of the whole precursor, which is negative where it binds", "eV": {"r²SCAN+rVV10": -3.82, "optB88-vdW": -3.07, "rev-vdW-DF2": -3.16}, "agreement": "The slab's 3 methods with dispersion agree on the sign, and span 0.75 eV, or 20% of r²SCAN+rVV10's value."}, "held_by": "bonding of its C to the face's Ru, bonding of its Ru to the face's Ru and bonding of its O to the face's Ru", "shortest_distances_Å": {"its C to the face's Ru": 1.93}, "height_of_its_Ru_above_the_undisturbed_layer's_highest_heavy_atom_Å": -2.4, "bader_charge_of_the_bound_molecule_e": -1.7}, "reactions": [{"sort": "scission of its Ru–CO bond", "equation": "Ru(dmbd)(CO)₃ → Ru(dmbd)(CO)₂* + CO*", "outcome": "DFT converged a saddle, which in the learned potential leads from the whole precursor to the products. On the way in between the inhibitors, the potential found no hump that lay above both its own top of the reaction and a level 1.1 eV under the gas.", "values": [{"quantity": "energy of the saddle, from the layer and the gas apart", "eV": {"r²SCAN+rVV10": -3.61, "optB88-vdW": -2.89, "rev-vdW-DF2": -2.95}, "agreement": "The slab's 3 methods with dispersion agree on the sign, and span 0.72 eV, or 20% of r²SCAN+rVV10's value."}, {"quantity": "barrier, from the bound precursor to the saddle", "eV": {"r²SCAN+rVV10": 0.21, "optB88-vdW": 0.18, "rev-vdW-DF2": 0.2}, "agreement": "The slab's 3 methods with dispersion span 0.03 eV, or 14% of r²SCAN+rVV10's value."}, {"quantity": "reaction energy with all the products on the surface, from the layer and the gas apart", "eV": {"r²SCAN+rVV10": -3.82, "optB88-vdW": -3.17, "rev-vdW-DF2": -3.2}, "agreement": "The slab's 3 methods with dispersion agree on the sign, and span 0.65 eV, or 17% of r²SCAN+rVV10's value."}], "states": [{"state": "the reaction's top", "energy_eV": -3.61, "lengths_Å": {"Ru153–C172": 2.75, "Ru153–Ru99": 2.81, "C172–Ru99": 2.0}, "height_of_its_Ru_above_the_undisturbed_layer's_highest_heavy_atom_Å": -2.4, "bonded_neighbours_Å": {"Ru99": "C172 2.00, 10 Ru at 2.65 to 2.81", "Ru153": "C170 2.03, C174 2.11, C154 2.15, C159 2.17, C157 2.19, C155 2.20, Ru94 2.70, Ru99 2.81, Ru95 2.88", "C172": "O173 1.24, Ru99 2.00, Ru98 2.03, Ru78 2.14"}, "bader_charges_e": {"Ru99": 0.14, "Ru153": 0.64, "C172": 0.45}, "work_function_eV": 3.15, "dipole_e_Å": 1.71}, {"state": "the products on the surface", "energy_eV": -3.82, "lengths_Å": {"Ru153–C172": 3.38, "Ru153–Ru99": 2.98, "C172–Ru99": 2.05}, "height_of_its_Ru_above_the_undisturbed_layer's_highest_heavy_atom_Å": -2.4, "bonded_neighbours_Å": {"Ru99": "C172 2.05, 10 Ru at 2.69 to 2.98", "Ru153": "C174 2.04, C170 2.09, C154 2.15, C159 2.19, C155 2.21, C157 2.25, Ru94 2.67, Ru95 2.70, Ru99 2.98", "C172": "O173 1.22, Ru78 2.02, Ru99 2.05, Ru98 2.13"}, "bader_charges_e": {"Ru99": 0.13, "Ru153": 0.58, "C172": 0.52}, "work_function_eV": 3.15, "dipole_e_Å": 1.73}], "positions_Å": {"the reaction's top": "Ru78 0.01 12.49 12.31; Ru93 2.70 7.82 12.34; Ru94 0.00 7.70 12.37; Ru95 -2.65 7.76 12.43; Ru98 1.39 10.11 12.34; Ru99 -1.38 10.14 12.42; Ru100 -4.09 10.16 12.34; Ru153 -1.07 8.53 14.71; C154 -1.82 7.29 16.30; C155 -0.61 7.90 16.76; C156 0.56 7.13 17.30; C157 -0.54 9.33 16.68; C158 0.72 10.05 17.05; C159 -1.71 9.97 16.20; H160 -1.82 6.21 16.21; H161 -2.79 7.70 16.58; H162 0.41 6.06 17.20; H163 1.50 7.40 16.82; H164 0.66 7.35 18.37; H165 1.60 9.64 16.55; H166 0.89 9.96 18.13; H167 0.64 11.11 16.80; H168 -1.64 11.01 15.93; H169 -2.69 9.66 16.55; C170 0.81 7.98 14.16; O171 1.96 7.92 14.57; C172 0.03 10.83 13.66; O173 0.16 11.65 14.57; C174 -3.01 8.93 13.99; O175 -4.01 9.48 14.47"}}], "not_searched": ["No further reaction was searched, since in the learned potential the precursor reacts freely with the face itself."], "note_on_the_rates": "The bound precursor hardly leaves at these temperatures, so its metal is taken up however slowly it then reacts.", "rates": {"celsius": [150, 250, 350], "gas_pressure_Pa": 10, "log10_collisions_with_a_site_per_second": [4.2, 4.1, 4.1], "the_whole_molecule": {"vibrations": "estimated", "entropy_of_adsorption_J_per_mol_K_at_250_C_and_1_bar": -251, "desorption": {"log10_prefactor_per_second_at_250_C": 21.1, "arrhenius_activation_energy_eV_at_250_C": {"r²SCAN+rVV10": 3.75, "rev-vdW-DF2": 3.08, "optB88-vdW": 2.99}, "log10_rate_constant_per_second": {"r²SCAN+rVV10": [-23.6, -15.1, -9.3], "rev-vdW-DF2": [-15.7, -8.6, -3.9], "optB88-vdW": [-14.6, -7.8, -3.2], "spread": [9.0, 7.3, 6.1]}}, "log10_share_of_sites_taken_if_it_did_not_react": {"r²SCAN+rVV10": [0.0, 0.0, 0.0], "rev-vdW-DF2": [0.0, 0.0, 0.0], "optB88-vdW": [0.0, 0.0, 0.0], "spread": [0.0, 0.0, 0.0]}}, "reactions": [{"equation": "Ru(dmbd)(CO)₃ → Ru(dmbd)(CO)₂* + CO*", "note": "By r²SCAN+rVV10 at 150 °C its product mostly falls back, so its rate rests on the assumed further step, and would be higher if that is quicker, as when its parts move apart on the metal or one of them desorbs.", "vibrations": "estimated", "over_its_transition_state_from_the_bound_molecule": {"log10_prefactor_per_second_at_250_C": 12.8, "arrhenius_activation_energy_eV_at_250_C": {"r²SCAN+rVV10": 0.19, "rev-vdW-DF2": 0.18, "optB88-vdW": 0.16}, "log10_rate_constant_per_second": {"r²SCAN+rVV10": [10.5, 10.9, 11.2], "rev-vdW-DF2": [10.6, 11.0, 11.3], "optB88-vdW": [10.8, 11.2, 11.5], "spread": [0.3, 0.3, 0.3]}}, "log10_reverse_rate_constant_per_second": {"r²SCAN+rVV10": [10.3, 10.7, 11.0], "rev-vdW-DF2": [9.8, 10.4, 10.7], "optB88-vdW": [9.4, 10.0, 10.4], "spread": [0.9, 0.7, 0.6]}, "log10_rate_of_first_reaching_its_product_per_site_per_second": {"r²SCAN+rVV10": [4.2, 4.1, 4.1], "rev-vdW-DF2": [4.2, 4.1, 4.1], "optB88-vdW": [4.2, 4.1, 4.1], "spread": [0.0, 0.0, 0.0]}, "log10_rate_per_site_per_second": {"r²SCAN+rVV10": [0.2, 0.2, 0.2], "rev-vdW-DF2": [0.7, 0.6, 0.6], "optB88-vdW": [1.4, 1.2, 1.0], "spread": [1.2, 1.0, 0.8]}}]}}, "run_times": ["annealing of the layer with the learned potential PET-MAD and D3(BJ), 2 runs (152 to 178 atoms): 376 to 826 s each on 16 vCPUs (AMD EPYC).", "search for the precursor's poses on the layer with the learned potential PET-MAD and D3(BJ), 2 runs (175 to 201 atoms): 964 to 1,039 s each on 16 vCPUs (AMD EPYC).", "search for the precursor's reaction in the layer with the learned potential PET-MAD and D3(BJ), 4 runs (175 to 201 atoms): 3,506 to 5,831 s each on 16 vCPUs (AMD EPYC).", "r²SCAN+rVV10 relaxation of a molecule in the DFT code, with the learned potential PET-MAD choosing the steps (23 atoms): 43 s on 16 vCPUs (AMD EPYC).", "r²SCAN+rVV10 single point of a molecule in the DFT code, with a search for lower electronic states (23 atoms): 45 s on 16 vCPUs (AMD EPYC).", "r²SCAN+rVV10 relaxation, with the learned potential PET-MAD choosing the steps, 16 runs (152 to 201 atoms): 114 to 2,617 s each on 16 vCPUs (AMD EPYC, Intel Xeon).", "anneals by molecular dynamics, and relaxations with a learned potential, and not DFT, 8 runs (175 to 201 atoms): 153 to 256 s each on one shared H100.", "r²SCAN+rVV10 single point, with a search for lower electronic states, 14 runs (152 to 201 atoms): 1,598 to 7,120 s each on 16 vCPUs (AMD EPYC, Intel Xeon).", "r²SCAN+rVV10 search for a saddle in the DFT code, with the learned potential PET-MAD choosing the steps, 7 runs (175 to 201 atoms): 773 to 2,574 s each on 16 vCPUs (AMD EPYC, Intel Xeon).", "r²SCAN+rVV10 held relaxation, with the learned potential PET-MAD choosing the steps (201 atoms): 685 s on 16 vCPUs (AMD EPYC).", "r²SCAN+rVV10 relaxation of a molecule in the DFT code, with the learned potential PET-MAD choosing the steps (2 atoms): 14 s on 8 vCPUs (AMD EPYC).", "r²SCAN+rVV10 single point of a molecule in the DFT code, with a search for lower electronic states (2 atoms): 18 s on 8 vCPUs (AMD EPYC).", "rev-vdW-DF2 single point, with a search for lower electronic states, 14 runs (152 to 201 atoms): 744 to 3,574 s each on 16 vCPUs (AMD EPYC, Intel Xeon).", "optB88-vdW single point, with a search for lower electronic states, 14 runs (152 to 201 atoms): 747 to 3,637 s each on 16 vCPUs (AMD EPYC, Intel Xeon).", "rev-vdW-DF2 single point of a molecule in the DFT code, with a search for lower electronic states (23 atoms): 19 s on 16 vCPUs (AMD EPYC).", "optB88-vdW single point of a molecule in the DFT code, with a search for lower electronic states (23 atoms): 19 s on 16 vCPUs (AMD EPYC).", "rev-vdW-DF2 single point of a molecule in the DFT code, with a search for lower electronic states (2 atoms): 12 s on 8 vCPUs (AMD EPYC).", "optB88-vdW single point of a molecule in the DFT code, with a search for lower electronic states (2 atoms): 10 s on 8 vCPUs (AMD EPYC)."]}